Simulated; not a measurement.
{"formula": "Ti2V2O7", "space_group": "P1", "property": "effective masses", "method": {"name": "r²SCAN+U without spin–orbit coupling or phonons, as the bare bands' conductivity masses, averaged over each edge's carriers at 300 K", "program": "The DFT code and BoltzTraP2 26.3.1"}, "notes": ["A carrier's mass is the harmonic mean over directions.", "The distance to the next band is the least at one k-point, among the states within 0.1 eV of the edge.", "A density-of-states mass is that of one band with both spins which would hold as many carriers.", "The moments are held in their order, which a real crystal may have lost at 300 K. Another order, even of nearly the same energy, can halve or double a heavy mass.", "These masses can depend strongly on the U, and with the same U two codes differed by a quarter in one of our tests. Real carriers in such a crystal may hop as small polarons, which are left out.", "Coordinates of k are in the reciprocal axes of the conventional cell.", "The remaining notes are on the crystal's structure and ground state.", "In our tests on oxides, the gap in r²SCAN with a U missed measured ones by 0.5 eV on average, and was about as often too wide as too narrow.", "r²SCAN+U can choose the wrong magnetic order, or give one to a crystal that really has none.", "With a U, an order of the d orbitals can distort a crystal far more than it really does."], "caution": "Some of these results are doubtful; see the notes after them.", "structure": {"cell": {"a": 5.086, "b": 5.223, "c": 5.331, "alpha": 103.14, "beta": 103.51, "gamma": 92.72}, "sites": [["Ti", "1a", 0, 0, 0], ["Ti", "1a", 0.0188, 0.2503, 0.5436], ["V", "1a", 0.4654, 0.8149, 0.5677], ["V", "1a", 0.5639, 0.4347, 0.9595], ["O", "1a", 0.1564, 0.9667, 0.3453], ["O", "1a", 0.2721, 0.5358, 0.6795], ["O", "1a", 0.2752, 0.1013, 0.8558], ["O", "1a", 0.5174, 0.6393, 0.2585], ["O", "1a", 0.7404, 0.1508, 0.6942], ["O", "1a", 0.7805, 0.699, 0.8377], ["O", "1a", 0.8527, 0.2796, 0.2024]], "relaxed_in": "r²SCAN+U (U = 1.4 eV on Ti and 1 eV on V)", "starting_structure": "a calculated one from the Alexandria database"}, "values": {"electron_mass_mₑ": 4.4, "electron_masses_by_direction_mₑ": {"at 11° from the normal to the ab plane": 2.4, "at 19° from [110]": 5.5, "at 20° from [1−10]": 11}, "electron_density_of_states_mass_mₑ": 4.7, "effective_density_of_conduction_states_at_300_K_per_cm3": 2.6e+20, "conduction_bottom_at": "near k = (0.14, 0.21, 0.21)", "distance_to_the_next_conduction_band_of_its_spin_eV": 0.08, "distance_to_the_conduction_bottom_of_the_other_spin_eV": 0.07, "hole_mass_mₑ": 4.1, "hole_masses_by_direction_mₑ": {"at 15° from the normal to the ab plane": 2.1, "at 17° from b": 5.2, "at 13° from the normal to the bc plane": 16}, "hole_density_of_states_mass_mₑ": 3.3, "effective_density_of_valence_states_at_300_K_per_cm3": 1.5e+20, "valence_top_at": "zone-boundary point k = (0.5, −0.5, 0)", "distance_to_the_next_valence_band_of_its_spin_eV": 0.13, "distance_to_the_valence_top_of_the_other_spin_eV": 2.81}, "ground_state": {"method": "r²SCAN+U", "program": "dft", "energy_above_hull_meV_per_atom": 86, "magnetic_order": "ferromagnetic", "kind_of_order_is_decided_in_this_method": false}, "notes_on_the_results": {"notes": ["HSE06 puts the conduction bottom at zone-boundary point k = (0.5, 0.5, −0.5), so the electrons' masses may differ from these.", "HSE06 puts the valence top at zone-boundary point k = (0.5, 0, 0), so the holes' masses may differ from these.", "The gap of these bands, 1.05 eV, is well under HSE06's, 2.04, but HSE06 can overstate the gaps of such compounds, so either may be the nearer.", "The remaining notes are on the crystal's structure and ground state.", "The crystal's relaxation began in space group P-1 with 11 atoms in the primitive cell, and didn't keep that symmetry.", "The magnetic order is undecided, since the lowest states are too close to rank with confidence.", "The gap depends on the order: in r²SCAN+U and on the same k-points, another state, with opposed spins and no net moment, has a gap that is 0.15 eV wider."], "on_the_method": {"known_error": "We have no test on magnets or on bands as narrow as its electrons' and holes', whose masses depend strongly on the functional and the U, and whose real carriers often hop as small polarons."}}, "run_times": {"this_property": ["r²SCAN+U single point with band energies, 6 runs (11 atoms, 336 k-points, spin-polarised): from 22 s (bands at 1 k-point) to 49 s (bands at 320 k-points) on 16 vCPUs (AMD EPYC), summing to 3.6 min.", "BoltzTraP2, band interpolation and Boltzmann transport (11 atoms, 8 bands, 598 irreducible k-points): 14 s on 4 vCPUs (AMD EPYC).", "Together these used 59 vCPU-minutes."]}}